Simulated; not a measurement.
{"material": "ZnS with Ca on 25% of the cation sites, stress-free", "series": ["ZnS with 12 X on cation sites, in a cell of 48 formula units, stress-free: the element X changes", "ZnS with n Ca on cation sites, in a cell of 48 formula units, stress-free: the number n changes"], "method": "Plane-wave PAW DFT in our DFT code, with static nuclei, in a neutral periodic cell of 48 formula units, Zn36Ca12S48. Structures were searched with the learned potential PET-MAD, which also proposed the steps, and relaxed on r²SCAN+rVV10's forces at the k-point (¼, ¼, ¼). Values in r²SCAN, PBEsol and LDA are each relaxed again in that functional, on its own lattice, and HSE06's are single points on the r²SCAN+rVV10 structures. Energies, gaps and charges are taken on four k-points that include Γ, after a search for lower electronic states, which also tries spin in the main method, and in the others if the gap is narrow. A gap is between the last filled and the first empty level there, a defect's included. The smooth cutoff is centred at 570 eV, or 510 eV in HSE06. The cell's size and c/a are free, and it keeps its hexagonal shape. The cations are in one fixed quasi-random arrangement. Coordinations are Hoppe's effective ones, with their weighted bond lengths. The dopants' and vacancies' sites aren't searched again in the reversed state, so it can differ in energy. Uniform reversal is a climbing elastic band on which the columns of atoms along c are held in step. The atoms are otherwise free. A barrier is its top over the starting state. That top wasn't tested for a second unstable direction, so a lower way may lie beside it. The polarisation is half the charge that a reversal moves along c, by Berry phases. Those phases, and the images' and the reversed state's energies, are at (¼, ¼, ¼). The steepest slope is the field along c at which the band's own path would run downhill throughout. Nothing is relaxed in a field, so it only estimates the intrinsic coercive field. Real films switch by nuclei and moving walls, at lower fields. The free path holds no atoms, and its barrier depends on the cell's size. It was searched with PET-MAD, on which its way between the saddles rests. The other methods have only the saddle that is highest in the main one.", "known_errors": ["The checks against measurements give mean differences, for r²SCAN+rVV10 unless another method is named. Our marks were set beforehand. A value's is in brackets, and changes between compositions or stresses have to be within 50% of their size, with 80% going the right way.", "The polarisation, against the remanent one of AlScN, AlBN, AlYN, AlGdN, GaScN and ZnMgO films: 7% off on 15 values (mark 10%); the changes are 37% off; 6 of 6 go the right way. This met our marks.", "The steepest slope of a uniform reversal's energy against its polarisation, in stress-free cells, against alloy films' coercive fields: 4.0 times as large on 9 values (mark 50%). This missed our marks. In clamped AlScN it's 6 times. Films switch by nuclei and moving walls.", "That slope's relative changes, against those of coercive fields: the changes are 39% off; 12 of 14 go the right way. This met our marks.", "Barriers have no measured values. Other dopants weren't checked, nor the effects of vacancies.", "VASP's r²SCAN+rVV10 differs by 1% on 6 barriers (of 228 meV per formula unit on average).", "In undoped crystals, on 24 barriers (of 409 meV per formula unit on average), the differences from the RPA are 3% for r²SCAN+rVV10, 4% for r²SCAN, 8% for PBEsol, 4% for LDA and 2% for HSE06.", "The free path is searched twice, the second time harder, and the lower sound one is kept. ", "Our DFT code warns that the Berry phases' mesh is coarse, but 2×2×4 k-points changed 7 polarisations by 0.2% at most.", "Another quasi-random arrangement of the dopants changed 12 uniform barriers by 4% on average, and 19 meV per formula unit at most."], "starting_state": {"r²SCAN+rVV10": {"a_A": 3.964, "c_A": 6.275, "c_over_a": 1.583, "mean_u": 0.3842, "least_and_most_buckling_of_a_column_A": [0.37, 0.86], "volume_per_cation_site_A3": 42.7, "by_element": {"Zn": {"coordination": 4.0, "bond_A": 2.344, "bader_charge_e": 0.96}, "Ca": {"coordination": 4.3, "bond_A": 2.701, "bader_charge_e": 1.51}, "S": {"coordination": 3.6, "bond_A": 2.386, "bader_charge_e": -1.1}}}, "gap_eV": {"r²SCAN+rVV10": 2.77, "HSE06": 3.45}}, "uniform_reversal": {"by the layered hexagonal structure": {"motion": "Each buckled layer flattens, and buckles the other way.", "barrier_meV_per_formula_unit": {"r²SCAN+rVV10": 199.4, "r²SCAN": 202.3, "PBEsol": 190.3, "LDA": 197.7, "HSE06": 192.9}, "polarisation_uC_per_cm2": {"r²SCAN+rVV10": 53.7, "r²SCAN": 53.2, "PBEsol": 54.5, "LDA": 55.9}, "steepest_slope_as_a_field_there_and_back_MV_per_cm": {"r²SCAN+rVV10": [23.8, 21.2], "r²SCAN": [22.4, 20.4], "PBEsol": [23.8, 22.3], "LDA": [25.9, 24.0]}, "reversed_state's_energy_meV_per_formula_unit": {"r²SCAN+rVV10": 7.1, "r²SCAN": 6.4, "PBEsol": 6.6, "LDA": 7.6}, "r²SCAN+rVV10": {"anions'_mean_travel_against_the_cations_A": 1.431, "effective_charge_of_an_anion_over_that_travel_e": -2.0, "images": {"charge_switched_uC_per_cm2": [0.0, 0.9, 2.8, 5.4, 9.4, 16.5, 27.4, 40.5, 54.4, 69.7, 83.6, 94.5, 100.7, 104.0, 106.1, 107.4], "energy_meV_per_formula_unit": [0.0, 2.2, 8.2, 22.5, 48.3, 87.1, 137.8, 182.2, 199.5, 178.1, 125.1, 71.0, 36.3, 17.7, 9.4, 7.1], "largest_force_left_eV_per_A": 0.06}}, "top": {"r²SCAN+rVV10": {"a_A": 4.137, "c_A": 5.718, "c_over_a": 1.382, "mean_u": 0.4999, "least_and_most_buckling_of_a_column_A": [-0.03, 0.07], "volume_per_cation_site_A3": 42.38, "by_element": {"Zn": {"coordination": 3.5, "bond_A": 2.345, "bader_charge_e": 1.0}, "Ca": {"coordination": 4.8, "bond_A": 2.706, "bader_charge_e": 1.5}, "S": {"coordination": 3.5, "bond_A": 2.404, "bader_charge_e": -1.12}}}, "gap_eV": {"r²SCAN+rVV10": 2.17, "HSE06": 2.83}}}}, "changes": {"from": "ZnS, stress-free", "the barrier to uniform reversal by the layered hexagonal structure, in meV per formula unit": {"r²SCAN+rVV10": -150.3, "r²SCAN": -146.6, "PBEsol": -150.9, "LDA": -163.9, "HSE06": -142.2, "methods_agree_on_the_sign": "yes"}, "the polarisation that reverses by the layered hexagonal structure, in μC/cm²": {"r²SCAN+rVV10": -10.5, "r²SCAN": -10.3, "PBEsol": -9.9, "LDA": -10.2, "methods_agree_on_the_sign": "yes"}}, "r²SCAN+rVV10_structure_at_the_top_by_the_layered_hexagonal_structure": {"cell_A": [[12.412, 0.0, 0.0], [0.0, 14.333, 0.0], [0.0, 0.0, 11.435]], "fractional_positions": {"Zn": "0.9913 0.0184 0.9702; 0.1481 0.2634 0.9434; 0.0024 0.1640 0.2393; 0.1659 0.4056 0.2451; 0.9904 0.9950 0.4712; 0.1510 0.2485 0.4939; 0.9796 0.1702 0.7033; 0.1433 0.4235 0.6932; 0.0000 0.4945 0.9890; 0.0090 0.6769 0.2025; 0.1594 0.9288 0.1988; 0.9884 0.5084 0.4524; 0.1545 0.7540 0.4704; 0.9898 0.6695 0.7389; 0.1544 0.9225 0.7408; 0.3243 0.1736 0.2230; 0.4962 0.3930 0.2309; 0.5130 0.2419 0.4938; 0.3278 0.4914 0.9655; 0.5058 0.7325 0.9750; 0.4993 0.9266 0.2255; 0.5091 0.7517 0.4637; 0.5113 0.9094 0.7144; 0.8429 0.2597 0.9821; 0.6699 0.1564 0.2008; 0.6767 0.9983 0.4692; 0.8270 0.2449 0.4591; 0.6847 0.1607 0.7453; 0.8404 0.4223 0.7182; 0.6700 0.5035 0.9904; 0.8331 0.7459 0.9864; 0.8416 0.9212 0.2077; 0.6764 0.4985 0.4548; 0.8394 0.7515 0.4538; 0.6872 0.6744 0.7159; 0.8392 0.9183 0.7317", "Ca": "0.1578 0.7549 0.9684; 0.3377 0.0062 0.9709; 0.5040 0.2546 0.9706; 0.3313 0.0006 0.4724; 0.3194 0.1723 0.7204; 0.5177 0.4184 0.7177; 0.3283 0.6579 0.2224; 0.3301 0.4865 0.4714; 0.3320 0.6689 0.7181; 0.6722 0.9867 0.9699; 0.8416 0.4132 0.2243; 0.6688 0.6693 0.2248", "S": "0.9990 0.0064 0.2181; 0.1598 0.2460 0.2239; 0.9940 0.1593 0.4734; 0.1343 0.4079 0.4638; 0.9939 0.0092 0.7245; 0.1310 0.2633 0.7159; 0.9952 0.1774 0.9716; 0.1622 0.4202 0.9755; 0.0238 0.5154 0.2202; 0.1588 0.7686 0.2128; 0.9986 0.6667 0.4728; 0.1453 0.9120 0.4692; 0.9944 0.5086 0.7227; 0.1444 0.7611 0.7261; 0.9803 0.6528 0.9712; 0.1470 0.9377 0.9692; 0.3320 0.0077 0.2198; 0.4999 0.2337 0.2220; 0.3305 0.1919 0.4754; 0.5261 0.4037 0.4770; 0.3332 0.9819 0.7183; 0.5214 0.2317 0.7308; 0.3072 0.1873 0.9634; 0.5020 0.4366 0.9637; 0.3352 0.4699 0.2256; 0.4942 0.7703 0.2330; 0.3275 0.6806 0.4698; 0.5211 0.9134 0.4797; 0.3134 0.4812 0.7118; 0.5253 0.7487 0.7070; 0.3439 0.6532 0.9695; 0.4956 0.8877 0.9612; 0.6683 0.9951 0.2175; 0.8329 0.2297 0.2368; 0.6673 0.1579 0.4676; 0.8352 0.4159 0.4673; 0.6759 0.9990 0.7265; 0.8268 0.2587 0.7061; 0.6937 0.1707 0.9788; 0.8345 0.4181 0.9760; 0.6445 0.4852 0.2171; 0.8534 0.7610 0.2269; 0.6745 0.6620 0.4654; 0.8323 0.9147 0.4667; 0.6947 0.5170 0.7287; 0.8396 0.7594 0.7158; 0.6727 0.6656 0.9771; 0.8580 0.9038 0.9757"}}, "run_times": ["one route's r²SCAN+rVV10 relaxations and elastic bands in our DFT code, with starts and steps from PET-MAD (96 atoms): 1,386 s on 8 vCPUs (AMD EPYC 9755).", "a search for paths with PET-MAD, and its r²SCAN+rVV10 saddles in our DFT code, 2 runs (96 atoms): 1,751 to 6,635 s each on 16 vCPUs (AMD EPYC 9755, Intel Xeon 6975P-C).", "r²SCAN+rVV10 single points in our DFT code, with a search for lower electronic states and Bader charges (96 atoms): 1,235 s on 8 vCPUs (AMD EPYC 9755).", "the phases, bands and saddle relaxed again in r²SCAN, in our DFT code, with steps from PET-MAD (96 atoms): 1,495 s on 8 vCPUs (AMD EPYC 9755).", "r²SCAN single points in our DFT code, with a search for lower electronic states (96 atoms): 241 s on 8 vCPUs (AMD EPYC 9755).", "the phases, bands and saddle relaxed again in PBEsol, in our DFT code, with steps from PET-MAD (96 atoms): 1,009 s on 8 vCPUs (AMD EPYC 9755).", "PBEsol single points in our DFT code, with a search for lower electronic states (96 atoms): 182 s on 8 vCPUs (AMD EPYC 9755).", "the phases, bands and saddle relaxed again in LDA, in our DFT code, with steps from PET-MAD (96 atoms): 1,279 s on 8 vCPUs (AMD EPYC 9755).", "LDA single points in our DFT code, with a search for lower electronic states (96 atoms): 221 s on 8 vCPUs (AMD EPYC 9755).", "HSE06 single points in our DFT code, with a search for lower electronic states (96 atoms): 61 s on one H100.", "r²SCAN+rVV10 single points in our DFT code, with a search for lower electronic states and Berry phases (96 atoms): 353 s on 8 vCPUs (AMD EPYC 9755).", "r²SCAN single points in our DFT code, with a search for lower electronic states and Berry phases (96 atoms): 407 s on 8 vCPUs (AMD EPYC 9755).", "PBEsol single points in our DFT code, with a search for lower electronic states and Berry phases (96 atoms): 286 s on 8 vCPUs (AMD EPYC 9755).", "LDA single points in our DFT code, with a search for lower electronic states and Berry phases (96 atoms): 333 s on 8 vCPUs (AMD EPYC 9755)."]}